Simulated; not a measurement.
{"formula": "NaBaIrH6", "space_group": "F-43m", "property": "piezoelectric response", "method": {"name": "r²SCAN, from the Berry phases and stresses of strained cells, the Born charges and the vibrations at Γ, at 0 K", "program": "dft", "known_error": "In our tests of r²SCAN on three crystals like wurtzite, d₃₃ was 2 to 20% from the measured one, and a soft crystal's coefficients, or those whose electrons' and atoms' parts largely cancel, can be much further off."}, "notes": ["The H nuclei's zero-point motion is left out, and can change the response greatly where a hydrogen bond is short or a group of atoms turns easily.", "The coefficients are the independent ones of one domain, in Voigt's notation, with x along a and y in the plane of a and b. e is for a held strain, and d for a free crystal. Both change sign in the inverted crystal.", "The values leave out spin–orbit coupling.", "The remaining notes are on the crystal's structure and ground state.", "The gap in r²SCAN is typically 20 to 30% too narrow, by our tests.", "With spin–orbit coupling a gap in r²SCAN is usually too narrow, so it needn't be nearer the real one than the gap without."], "values": {"largest_longitudinal_e_C_per_m2": 0.57, "largest_longitudinal_d_pC_per_N": 22.5, "largest_shear_d_pC_per_N": 39.0, "size_of_hydrostatic_d_pC_per_N": 0.0, "largest_longitudinal_g_mV_m_per_N": 222, "largest_thickness_coupling_k2_percent": 7.0, "largest_shear_thickness_coupling_k2_percent": 19.1, "largest_clamped_film_e31f_C_per_m2": 0.68, "largest_harvesting_figure_GPa": 5.2, "e_C_per_m2": {"e14": -0.5}, "d_pC_per_N": {"d14": -39.0}, "elastic_constants_GPa": {"C11": 64.1, "C12": 22.6, "C44": 12.7}}, "structure": {"cell": {"a": 7.789}, "sites": [["Na", "4a", 0, 0, 0], ["Ba", "4b", 0.5, 0.5, 0.5], ["Ir", "4c", 0.25, 0.25, 0.25], ["H", "24g", 0.0351, 0.25, 0.25]], "relaxed_in": "r²SCAN", "starting_structure": "a calculated one from the Materials Project"}, "ground_state": {"method": "r²SCAN", "program": "dft", "energy_above_hull_meV_per_atom": 0, "magnetic_order": "none"}, "notes_on_the_results": {"notes": ["The longitudinal e is largest in size along [111], at −0.57 C/m². Of that, +0.16 comes from the electrons with the atoms held, and −0.73 from the atoms' shifts, to which the vibration at 102 cm⁻¹ (68% Na and 25% Ir, by kinetic energy) gives −0.62.", "A plate's most nearly longitudinal thickness vibration has a coupling k² of up to 7.0%, with the plate's normal along [111]. Along it, the static permittivity with the cell held is 9.3, and the stiffness against stretching is 53 GPa. A shear thickness vibration's k² is up to 19.1%, with the normal along [110]. Its motion is along (x, y, z) = (0.00, 0.00, 1.00), with an e of 0.50 C/m² in size and a stiffness at zero field of 12.7 GPa. The static permittivity along that normal is 9.3.", "In a film that its substrate holds in the plane, the transverse coefficient e₃₁,f, which is the charge on its faces for a stretch in the plane, is up to 0.68 C/m² in size, with the film's normal along (x, y, z) = (0.42, 0.42, 0.81). With that normal, e₃₁,f is +0.68 C/m² for a stretch along (x, y, z) = (0.71, −0.71, 0.00), against +0.26 for one across that. Of the +0.68, −0.19 comes from the electrons with the atoms held, and +0.87 from the atoms' shifts, to which the vibration at 102 cm⁻¹ (68% Na and 25% Ir, by kinetic energy) gives +0.74. The harvesting figure e₃₁,f²/ε is up to 5.2 GPa, with the normal along (x, y, z) = (0.43, 0.43, 0.80), where the film's relative permittivity is 10.2.", "In size, the largest longitudinal d is 22.5 pC/N, along [111]. The largest voltage coefficient g of a plate with electrodes on its faces, which is d over the free crystal's permittivity, both along its normal, is 222 mV m/N, along [111]. The largest shear coefficient of any cut is 39.0 pC/N in size, with the field along [001], and the shear in the plane normal to the field. The crystal isn't polar, so an equal pressure on all sides gives no polarisation."]}, "run_times": {"this_property": ["r²SCAN DFPT Γ-point phonons, permittivity and Born charges with their ground state (9 atoms, 4×4×4 k-mesh, further k-points of its own for the field's response): 16 s on 4 vCPUs (AMD EPYC).", "r²SCAN single point with Berry-phase polarisation, 3 runs (9 atoms, 5×5×5 k-mesh): 5 to 7 s each on 4 vCPUs (AMD EPYC), summing to 18 s.", "Together these used 2.3 vCPU-minutes."]}}